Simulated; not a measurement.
{"formula": "GaRh2Se4", "space_group": "Fd-3m", "property": "Bader charges", "method": {"name": "r²SCAN, with Bader's analysis of the density", "program": "our DFT code", "known_error": "In our tests on over 100 crystals, our DFT code's and VASP's mean charges of an element differed by 0.01 e in the median, and by about 0.3 e at most, in perchlorates, where our DFT code's match a calculation with all the electrons."}, "notes": ["A Bader charge is not an oxidation state: in a salt it's usually smaller, and in an alloy it also counts how the atoms share the space.", "Our own script averages the atoms' charges, and gives any maximum of the density on a bond between two like atoms of a non-metal or metalloid to those atoms.", "Electrons between the atoms, as in an electride, count as an atom's unless the density has a maximum there."], "structure": {"origin_choice": 2, "cell": {"a": 10.596}, "sites": [["Ga", "8a", 0.125, 0.125, 0.125], ["Rh", "16d", 0.5, 0.5, 0.5], ["Se", "32e", 0.2645, 0.2645, 0.2645]], "relaxed_in": "r²SCAN", "starting_structure": "a calculated one from the Alexandria database"}, "values": {"mean_charges_e": {"Ga": 0.8, "Rh": 0.35, "Se": -0.37}, "mean_basin_volumes_Å3": {"Ga": 19.1, "Rh": 15.8, "Se": 24.5}}, "ground_state": {"method": "r²SCAN", "program": "our DFT code", "energy_above_hull_meV_per_atom": 48, "magnetic_order": "none"}, "run_times": {"this_property": ["Our DFT code, r²SCAN single point with Bader charges (14 atoms, 7×7×7 k-mesh): 33 s on 4 vCPUs (Intel Xeon)."]}}